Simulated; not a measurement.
{"formula": "CaMn3O5", "space_group": "P2_1/m", "property": "band gap and magnetic moments under pressure", "method": {"name": "r²SCAN+U (U = 1.7 eV on Mn), from cells of slightly less and more volume with the shape and atoms relaxed, at 0 K", "program": "dft", "known_error": "In our tests of r²SCAN on nine mostly stiff crystals without moments, the gap's dE/d ln V was on average 1.0 eV from the measured one and its dE/dP 7 meV per GPa, though a soft crystal's error per GPa can be many times that, and those tests say nothing of a magnet's slopes."}, "notes": ["The remaining notes are on the crystal's structure and ground state.", "In our tests on oxides, the gap in r²SCAN with a U missed measured ones by 0.5 eV on average, and was about as often too wide as too narrow.", "r²SCAN+U can choose the wrong magnetic order, or give one to a crystal that really has none.", "With a U, an order of the d orbitals can distort a crystal far more than it really does."], "caution": "Some of these results are doubtful; see the notes after them.", "structure": {"cell": {"a": 3.13, "b": 12.531, "c": 5.258, "beta": 106.34}, "sites": [["Ca", "2e", 0.4585, 0.25, 0.9389], ["Mn", "2a", 0, 0, 0], ["Mn", "4f", 0.2892, 0.6085, 0.5482], ["O", "2e", 0.8017, 0.25, 0.6025], ["O", "4f", 0.0547, 0.1342, 0.1735], ["O", "4f", 0.4336, 0.0464, 0.7313]], "relaxed_in": "r²SCAN+U (U = 1.7 eV on Mn)", "starting_structure": "a calculated one from the Open Quantum Materials Database"}, "values": {"gap_slope_with_pressure_meV_per_GPa": -7.7, "gap_slope_with_log_volume_eV": 1.02, "least_direct_gap_slope_with_log_volume_eV": 0.13, "log_moment_slope_with_log_volume": 0.15, "hydrostatic_bulk_modulus_GPa": 132}, "ground_state": {"method": "r²SCAN+U", "program": "dft", "energy_above_hull_meV_per_atom": 33, "band_gap_eV": 0.07, "magnetic_order": "antiferromagnetic"}, "notes_on_the_results": {"notes": ["With 1% less and more volume (steps of 0.01 in ln V), and the shape and atoms relaxed, in the same magnetic order, the pressure changes by +1.37 and −1.27 GPa, which is a bulk modulus of 132 GPa. Each 1% of volume changes a by 0.41%, b by 0.23% and c by 0.29%, and the angles too.", "The r²SCAN+U gap changes by −9 meV when squeezed and by +11 meV when stretched, so dE/d ln V is 1.02 eV and dE/dP is −7.7 meV per GPa.", "The least direct gap changes by 0 meV when squeezed and by +2 meV when stretched, so its dE/d ln V is 0.13 eV and its dE/dP is −1.0 meV per GPa. The two sides differ, so that slope is rough.", "The integral of the spin density's size, which is 1.46 μB per atom, changes by −0.15% when squeezed and by +0.15% when stretched, so d ln m/d ln V is 0.15.", "A slope of under 1 eV in the volume is within the method's error, so even its sign is unsure.", "The remaining notes are on the crystal's structure and ground state.", "The crystal's relaxation began in space group Cmcm with 18 atoms in the primitive cell, and didn't keep that symmetry.", "Against the structure on which the magnetic orders were first compared, the lowest one's relaxation strains the crystal by up to 1.2% and shifts atoms by up to 0.22 Å."]}, "run_times": {"this_property": ["r²SCAN+U relaxation in a fixed cell, 9 runs (36 atoms, 216 k-points, spin-polarised): from 65 s (1 step) to 3.6 min (6 steps) on 16 vCPUs (AMD EPYC), summing to 20 min.", "r²SCAN+U single point with band energies, 3 runs (36 atoms, 216 k-points, spin-polarised): from 2.1 min (bands at 202 k-points) to 2.8 min (bands at 201 k-points) on 16 vCPUs (AMD EPYC), summing to 7.4 min.", "Together these used 7.3 vCPU-hours."]}}